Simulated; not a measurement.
{"formula": "CaAu2Zn9", "space_group": "I4_1/amd", "property": "Bader charges", "method": {"name": "r²SCAN, with Bader's analysis of the density", "program": "our DFT code", "known_error": "In our tests on over 100 crystals, our DFT code's and VASP's mean charges of an element differed by 0.01 e in the median, and by about 0.3 e at most, in perchlorates, where our DFT code's match a calculation with all the electrons."}, "notes": ["Sites are numbered by element in the order of the structure's list, and are given only where an element's atoms differ by 0.05 e or more.", "A Bader charge is not an oxidation state: in a salt it's usually smaller, and in an alloy it also counts how the atoms share the space.", "Our own script averages the atoms' charges, and gives any maximum of the density on a bond between two like atoms of a non-metal or metalloid to those atoms.", "Electrons between the atoms, as in an electride, count as an atom's unless the density has a maximum there.", "The values leave out spin–orbit coupling."], "structure": {"origin_choice": 2, "cell": {"a": 10.659, "c": 6.899}, "sites": [["Ca", "4a", 0, 0.75, 0.125], ["Au", "8d", 0, 0, 0.5], ["Zn", "4b", 0, 0.25, 0.375], ["Zn", "32i", 0.1216, 0.0406, 0.1749]], "relaxed_in": "r²SCAN", "starting_structure": "a calculated one from the Alexandria database"}, "values": {"mean_charges_e": {"Ca": 1.42, "Au": -1.07, "Zn": 0.08}, "charges_of_unlike_sites_e": {"Zn1": 0.31, "Zn2": 0.05}, "mean_basin_volumes_Å3": {"Ca": 14.7, "Au": 22.4, "Zn": 15.2}}, "ground_state": {"method": "r²SCAN", "program": "our DFT code", "energy_above_hull_meV_per_atom": 6, "magnetic_order": "none"}, "run_times": {"this_property": ["Our DFT code, r²SCAN single point with Bader charges (24 atoms, 256 k-points): 24 s on 16 vCPUs (AMD EPYC)."]}}